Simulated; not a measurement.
{"formula": "TiCu4Sn", "space_group": "F-43m", "property": "optical response and colour of a metal", "method": {"name": "r²SCAN", "program": "dft", "known_error": "In our tests on 21 metals, its reflectance near 633 nm missed the measured one by 4 percentage points in the median, but by 19 to 28 in copper, TiN and AuAl₂, and in an earlier test by 38 in VN."}, "notes": ["The spectrum is that of independent particles, without local fields or spin–orbit coupling. The free electrons' damping isn't calculated, but taken as 0.1 eV. The transitions between bands are smeared by 0.1 eV, and their lifetimes, which would smooth peaks and dips, are left out.", "A reflectance is a flat surface's at normal incidence, and the colour is that of its mirror reflection in daylight. They and ε are means over polarisations. The film is free-standing and has that mean ε, and the sunlight is AM1.5G. The sphere is far smaller than the wavelength, and a value for a range is a mean over photon energy.", "r²SCAN puts the filled d bands of Cu too high, so any transitions from them begin too low, in a true metal by some tenths of an eV. These are the figures of the magnetic order that is given, and can change much with that order. The plasma energy and colour can be far off if the moments are false.", "The lowest plasmon is taken as the first energy at which ε₁ rises through zero with an ε₂ under 2, or under 5 if that zero is sharp. The strongest peak of energy loss can lie far higher. Over 8 eV ε₁ often grazes zero, so the plasmon can be many eV wide, and another zero could have counted. Its energy hasn't been tested against measurement.", "The remaining notes are on the crystal's structure and ground state.", "r²SCAN can give a metal moments that are too large, or that the real one lacks, and can choose the wrong order."], "structure": {"cell": {"a": 6.956}, "sites": [["Ti", "4a", 0, 0, 0], ["Cu", "16e", 0.6254, 0.6254, 0.6254], ["Sn", "4c", 0.25, 0.25, 0.25]], "relaxed_in": "r²SCAN", "starting_structure": "a calculated one from the Alexandria database"}, "values": {"unscreened_plasma_energy_of_free_electrons_eV": 2.33, "lowest_plasmon_eV": 14.24, "interband_onset_eV": null, "reflectance_percent": {"450 nm": 61, "550 nm": 63, "633 nm": 70, "650 nm": 71}, "permittivity_at_633_nm": {"ε1": -15, "ε2": 32}, "interband_ε2": {"0.5 eV": 65, "0.75 eV": 34, "1 eV": 20, "1.25 eV": 26, "1.5 eV": 76, "2 eV": 29, "3 eV": 14, "5 eV": 7.8}, "plasmonic_quality_−ε1/ε2_at_633_nm": 0.48, "colour_CIELAB": {"L*": 84, "a*": 2, "b*": 3, "C*": 4}, "sunlight_absorbed_by_an_opaque_piece_percent": 37, "daylight_through_a_10_nm_film_percent": 16, "absorption_of_a_small_sphere_in_water_um2_per_um3": {"400 to 700 nm": 12, "700 to 1350 nm": 2.0}, "mean_interband_ε2_from_800_to_2500_nm": 37}, "ground_state": {"method": "r²SCAN", "program": "dft", "energy_above_hull_meV_per_atom": 89, "magnetic_order": "ferromagnetic"}, "notes_on_the_results": {"notes": ["The mean ε₁ first rises through zero at 0.23 eV, but with an ε₂ of 109 that is too damped to count as a plasmon. The lowest zero that is sharp, or has little loss, is the plasmon at 14.24 eV.", "Up to 8 eV, the mean ε₂ of the transitions between bands has a local peak of 78 at 1.6 eV. It is already over 1 at 0.3 eV, the lowest energy that is looked at, so no onset is given. A clear window, in which it stays under 1 just above the plasmon, is looked for only where the plasmon lies under 5 eV.", "The absorption of a small sphere of it in water has no strong, clear peak between 0.5 and 5 eV, but rises to 67 μm² per μm³ by 5 eV. The sphere's plasmon needs ε₁ near −3.5 and a small ε₂."]}, "run_times": {"this_property": ["r²SCAN single point with independent-particle optics (6 atoms, 1,024 k-points, 85 bands, k·p interpolation between the k-points, spin-polarised): 63 s on 4 vCPUs (Intel Xeon)."]}}